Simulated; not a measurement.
{"formula": "MgFe2Br8", "space_group": "C2/m", "property": "effective masses", "method": {"name": "r²SCAN+U+rVV10 without spin–orbit coupling or phonons, as the bare bands' conductivity masses, averaged over each edge's carriers at 300 K", "program": "The DFT code and BoltzTraP2 26.3.1"}, "notes": ["A carrier's mass is the harmonic mean over directions.", "The distance to the next band is the least at one k-point, among the states within 0.1 eV of the edge.", "The moments are held in their order, which a real crystal may have lost at 300 K. Another order, even of nearly the same energy, can halve or double a heavy mass.", "Values are capped at 50 mₑ. A heavier mass is only rough, and the interpolation's noise can make it far too light.", "These masses can depend strongly on the U, and with the same U two codes differed by a quarter in one of our tests. Real carriers in such a crystal may hop as small polarons, which are left out.", "The remaining notes are on the crystal's structure and ground state.", "In our tests on five chlorides and bromides, the gap in r²SCAN with a U was up to 1.5 eV too narrow.", "r²SCAN+U+rVV10 can choose the wrong magnetic order, or give one to a crystal that really has none."], "caution": "Some of these results are doubtful; see the notes after them.", "values": {"electron_mass_mₑ": 14, "electron_masses_by_direction_mₑ": {"along c": 9.9, "along b": 10, "normal to the bc plane": "over 50"}, "electron_density_of_states_mass_mₑ": 14, "effective_density_of_conduction_states_at_300_K_per_cm3": 1.3e+21, "distance_to_the_next_conduction_band_of_its_spin_eV": 0.0, "hole_mass_mₑ": 4.3, "hole_masses_by_direction_mₑ": {"along b": 2.1, "at 3° from the normal to the ab plane": 5.7, "at 3° from a": 19}, "hole_density_of_states_mass_mₑ": 6.7, "effective_density_of_valence_states_at_300_K_per_cm3": 4.4e+20, "distance_to_the_next_valence_band_of_its_spin_eV": 0.0}, "structure": {"cell": {"a": 13.39, "b": 7.876, "c": 6.335, "beta": 92.93}, "sites": [["Mg", "2a", 0, 0, 0], ["Fe", "4i", 0.1747, 0, 0.6222], ["Br", "4i", 0.1715, 0, 0.2479], ["Br", "4i", 0.3396, 0, 0.7394], ["Br", "8j", 0.0838, 0.2327, 0.7606]], "relaxed_in": "r²SCAN+U+rVV10 (U = 2.5 eV on Fe)", "starting_structure": "a calculated one from the Open Quantum Materials Database"}, "ground_state": {"method": "r²SCAN+U+rVV10", "program": "dft", "energy_above_hull_meV_per_atom": 52, "magnetic_order": "antiferromagnetic"}, "notes_on_the_results": {"notes": ["Electrons: 9.91 mₑ along c, 9.99 along b and 100 normal to the bc plane, with a harmonic mean of 14.2. Their density-of-states mass, with all bands and valleys, is 13.8 mₑ. At the edge's own wavevector, the next band of its spin lies 0.02 eV higher. Among the states within 0.1 eV of the edge, that vertical distance falls to zero.", "HSE06 puts a band edge in another valley, so the masses may differ from these.", "The magnetic cell is twice as large as the crystal's primitive cell. That folds the bands, so the next band can be the same one, brought from another wavevector.", "The remaining notes are on the crystal's structure and ground state.", "The crystal's relaxation moved far from the starting structure."], "on_the_method": {"known_error": "We have no test on magnets or on bands as narrow as its electrons' and holes', whose masses depend strongly on the functional and the U, and whose real carriers often hop as small polarons."}}, "run_times": {"this_property": ["r²SCAN+U+rVV10 single point with band energies, 6 runs (22 atoms, 64 k-points, spin-polarised): from 17 s (bands at 1 k-point) to 4.5 min (bands at 320 k-points) on 16 vCPUs, summing to 9.4 min.", "BoltzTraP2, band interpolation and Boltzmann transport (22 atoms, 42 bands, 444 irreducible k-points): 16 s on 4 vCPUs (Intel Xeon).", "Together these used 2.5 vCPU-hours."]}}